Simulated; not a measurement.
{"formula": "Pd2MnAl", "space_group": "Fm-3m", "property": "core-level shift in X-ray photoemission", "of": {"line": "Al 2p", "reference": "aluminium, in space group 225"}, "method": {"name": "r²SCAN without spin–orbit coupling, with a core electron lifted to the Fermi level on one atom in a supercell of 32 atoms, and the valence electrons relaxed (ΔSCF). Our own script subtracts the reference crystal's result", "program": "VASP 6.6.1", "known_error": "Our only tests on magnets were ten lines of Fe, Co, Ni, NiO, Co₃Sn₂S₂, CuBi₂O₄ and VN (to which r²SCAN gives moments), of which divalent Cu's lay 1.5 eV below the measured one, and the others from 0.7 below to 0.4 above, while in ionic oxides without moments most lines were about 1 eV too high."}, "notes": ["A positive shift is a higher binding energy than the reference's. The initial-state part is from the level's depth in the ground state, and the screening part is positive where the hole is screened less well than in the reference. Satellites, vibrations and surfaces are left out.", "The level's depth is from the crystal's own cell, and the screening part from two runs of the supercell with the same settings, with the hole and without. There the hole's atom is a species of its own, and the others may have softer PAW files.", "The reference was calculated at its measured structure.", "The remaining notes are on the crystal's structure and ground state.", "r²SCAN can give a metal moments that are too large, or that the real one lacks, and can choose the wrong order."], "caution": "The crystal's structure or ground state is in some doubt; see the notes after the results.", "values": {"binding_energy_from_the_fermi_level_eV": 72.82, "binding_energy_shift_eV": 0.12, "initial_state_part_eV": -0.2, "screening_part_eV": 0.31, "counted_from": "the Fermi level", "reference_counted_from": "the Fermi level"}, "structure": {"cell": {"a": 6.151}, "sites": [["Pd", "8c", 0.25, 0.25, 0.25], ["Mn", "4a", 0, 0, 0], ["Al", "4b", 0.5, 0.5, 0.5]], "relaxed_in": "r²SCAN", "starting_structure": "a calculated one from the Materials Project"}, "ground_state": {"method": "r²SCAN", "program": "our DFT code", "energy_above_hull_meV_per_atom": 17, "magnetic_order": "ferromagnetic", "kind_of_order_is_decided_in_this_method": false}, "notes_on_the_results": {"notes": ["The spins were started in the crystal's ferromagnetic order. The reference, aluminium, is calculated with no moments allowed, so any shift includes what the moments themselves do.", "The remaining notes are on the crystal's structure and ground state.", "The magnetic order is undecided, since the lowest states are too close to rank with confidence."]}, "run_times": {"this_property": ["VASP, r²SCAN ground state with its core levels, 2 runs: 12 s (1 atom, 23×23×23 k-mesh) and 82 s (4 atoms, 15×15×15 k-mesh, spin-polarised) on 16 vCPUs (AMD EPYC).", "VASP, r²SCAN ΔSCF core-level binding energy from a ground state and a core-hole run, 2 runs (4×4×4 k-mesh): 77 s (27 atoms) and 5.5 min (32 atoms, spin-polarised) on 16 vCPUs.", "Together these used 2.2 vCPU-hours.", "Its runs, timed or not, include those on its reference."]}}